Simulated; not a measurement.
{"formula": "Y2Al", "space_group": "I4/mmm", "property": "plasma frequency and Fermi velocity", "method": {"name": "r²SCAN", "program": "The DFT code and BoltzTraP2 26.3.1", "known_error": "In our tests on 28 metals, its plasma frequencies missed the measured ones by 13% in the median and were mostly too high, most of all in the magnets Fe and FeSn, at 1.7 and 2.6 times the measured."}, "notes": ["BoltzTraP2 interpolated the bands from 1470 irreducible k-points. The sums over the Fermi surface are at 300 K, without spin–orbit coupling. The plasma frequency is Drude's, unscreened. All electrons are taken to have one mean free path λ, which isn't calculated. Correlations that make electrons heavier are left out."], "caution": "The crystal's structure or ground state is in some doubt; see the notes after the results.", "structure": {"cell": {"a": 3.455, "c": 13.599}, "sites": [["Y", "4e", 0, 0, 0.3541], ["Al", "2a", 0, 0, 0]], "relaxed_in": "r²SCAN", "starting_structure": "a calculated one from the Alexandria database"}, "values": {"plasma_frequency_eV": 3.2, "rms_fermi_velocity_1e5_m_per_s": 3.83, "resistivity_times_mean_free_path_1e-16_ohm_m2": 19.5, "lowest_plasma_frequency_eV": 2.42, "highest_plasma_frequency_eV": 3.53, "resistivity_times_mean_free_path_along_best_axis_1e-16_ohm_m2": 16.3, "resistivity_times_mean_free_path_along_worst_axis_1e-16_ohm_m2": 31.7}, "ground_state": {"method": "r²SCAN", "program": "dft", "energy_above_hull_meV_per_atom": 55, "magnetic_order": "none"}, "notes_on_the_results": {"notes": ["The plasma frequency is 3.53 eV in the ab plane and 2.42 along c, with a root mean square of 3.20. On their own k-mesh, these sums have 0.72 states per eV and atom at the Fermi level.", "The resistivity times λ is 16.3 × 10⁻¹⁶ Ω m² in the ab plane and 31.7 along c, with a harmonic mean of 19.5.", "The remaining notes are on the crystal's structure and ground state.", "Started from a learned potential's guess instead, DFT relaxes the crystal into another form, with space group I4/mmm and 27.08 Å³ per atom, which is 12 meV per atom lower.", "The crystal lies 55 meV per atom above another structure of this formula, one from the Materials Project in space group Pnma."]}, "run_times": {"this_property": ["r²SCAN single point with band energies, 6 runs (3 atoms, 512 k-points): from 7 s (bands at 108 k-points) to 12 s (bands at 320 k-points) on 4 vCPUs (Intel Xeon), summing to 61 s.", "r²SCAN single point with band energies (3 atoms, 512 k-points, bands at 1,470 k-points): 6 s on 16 vCPUs (Intel Xeon).", "BoltzTraP2, band interpolation and Boltzmann transport, 4 runs (3 atoms): from 3 s (3 bands, 108 irreducible k-points) to 13 s (3 bands, 1,470 irreducible k-points) on 4 vCPUs (AMD EPYC), summing to 23 s.", "Together these used 7.2 vCPU-minutes."]}}